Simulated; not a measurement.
{"formula": "C16H2Br2F10N4", "space_group": "P-1", "property": "relaxed structure and formation energy", "method": {"name": "r²SCAN+rVV10", "program": "dft", "known_error": "On molecular and organic crystals with hydrogen in our tests, none with a Hubbard U, it put 14 formation energies 0.1 eV per atom below their measured enthalpies, and made volumes 5% too small, on average. Its competing phases and elements may have used any of our builds. Put on one zero, their energies agreed within 0.13 meV per atom in nine of ten, but about one magnetic run in fifty ended in another state."}, "notes": ["The hull is built from a list of measured and predicted phases of these elements, in the same method. Most of those were relaxed by a learned potential and then loosely by DFT, which in a few left the potential's cell as it was.", "The cohesive energy is relative to free atoms, and not to free molecules.", "An organic compound can lie far above the hull and still keep, since its bonds change only over high barriers.", "The groups are judged by their atoms' distances, and leave out bonds to metals.", "A label such as C1 counts that element's sites, in the structure's order.", "The formation energy is relative to graphite, H₂ molecules, N₂ molecules, solid Br₂ and F₂ molecules.", "Our list of phases has no other structure of this formula, so none was compared.", "In a crystal of molecules, the gap in r²SCAN+rVV10 was typically 35 to 45% narrower than by G₀W₀ in our tests."], "structure": {"cell": {"a": 4.827, "b": 8.523, "c": 10.096, "alpha": 90.64, "beta": 93.46, "gamma": 103.4}, "sites": [["C", "2i", 0.0198, 0.1966, 0.3119], ["C", "2i", 0.0793, 0.9731, 0.4527], ["C", "2i", 0.1329, 0.0576, 0.334], ["C", "2i", 0.138, 0.7528, 0.596], ["C", "2i", 0.1907, 0.8354, 0.4727], ["C", "2i", 0.3245, 0.6953, 0.0628], ["C", "2i", 0.374, 0.8747, 0.2716], ["C", "2i", 0.4702, 0.1872, 0.8372], ["H", "2i", 0.0603, 0.2584, 0.2196], ["N", "2i", 0.2844, 0.0068, 0.2424], ["N", "2i", 0.3398, 0.7859, 0.3797], ["Br", "2i", 0.293, 0.5741, 0.6291], ["F", "2i", 0.123, 0.7645, 0.0109], ["F", "2i", 0.1977, 0.562, 0.1243], ["F", "2i", 0.2814, 0.2688, 0.7842], ["F", "2i", 0.3253, 0.0646, 0.9063], ["F", "2i", 0.4679, 0.6539, 0.9648]], "relaxed_in": "r²SCAN+rVV10", "before_relaxation": {"source": "a measured one from the Crystallography Open Database", "space_group": "P-1", "cell": {"a": 4.959, "b": 8.559, "c": 10.259, "alpha": 90.87, "beta": 94.02, "gamma": 102.74}, "sites": [["C", "2i", 0.0135, 0.1967, 0.3154], ["C", "2i", 0.0785, 0.9735, 0.4533], ["C", "2i", 0.1279, 0.0575, 0.3375], ["C", "2i", 0.1394, 0.7533, 0.5939], ["C", "2i", 0.189, 0.8368, 0.4729], ["C", "2i", 0.3217, 0.6989, 0.0681], ["C", "2i", 0.3653, 0.8756, 0.2755], ["C", "2i", 0.4823, 0.1856, 0.8315], ["H", "2i", 0.0451, 0.2538, 0.2372], ["N", "2i", 0.2757, 0.0075, 0.2463], ["N", "2i", 0.3353, 0.7866, 0.3815], ["Br", "2i", 0.296, 0.5763, 0.6256], ["F", "2i", 0.1249, 0.7677, 0.0165], ["F", "2i", 0.2007, 0.5668, 0.1267], ["F", "2i", 0.2963, 0.2661, 0.7793], ["F", "2i", 0.3423, 0.0633, 0.8976], ["F", "2i", 0.4618, 0.6584, 0.9727]]}}, "values": {"formation_energy_eV_per_atom": -0.614, "energy_above_hull_meV_per_atom": 194, "cohesive_energy_eV_per_atom": 5.29, "band_gap_eV": 2.1, "gap_is_direct": false, "least_direct_gap_eV": 2.13, "density_g_per_cm3": 2.47, "volume_Å3_per_atom": 11.86, "magnetic_order": "none", "covalent_groups_of_non_metals_per_formula_unit": {"C16H2Br2F10N4": 1}, "dimensions_of_bonding": 0, "is_polar": false, "nearest_neighbours_Å": {"C–H": 1.08, "C–F": 1.33, "C–N": 1.33, "C–C": 1.36, "C–Br": 1.87}, "neighbours": {"C1": "1 H at 1.08 Å and 2 C at 1.36 and 1.43 Å (C–C–C 121°)", "C2": "3 C (1 at 1.40 and 2 at 1.41 Å)", "C3 and C5": "1 N at 1.34 Å and 2 C at 1.41 to 1.44 Å", "C4": "2 C at 1.36 and 1.44 Å (121° apart) and 1 Br at 1.87 Å", "C6": "3 F (2 at 1.33 and 1 at 1.34 Å) and 1 C at 1.55 Å", "C7": "2 N at 1.33 Å (130° apart) and 1 C at 1.52 Å", "C8": "2 F at 1.34 and 1.36 Å (108° apart) and 2 C at 1.52 and 1.55 Å", "H": "1 C at 1.08 Å", "N1 and N2": "2 C at 1.33 to 1.34 Å (115 to 116° apart)", "Br": "1 C at 1.87 Å", "F1, F2, F3, F4 and F5": "1 C at 1.33 to 1.36 Å"}, "lowest_mixture_of_other_formulas": [{"formula": "C", "share_of_atoms": 0.397}, {"formula": "CF4", "space_group": "C2/c", "share_of_atoms": 0.368, "formation_energy_eV_per_atom": -2.036, "structure_is_from": "the Materials Project"}, {"formula": "NH4Br3", "space_group": "Pnma", "share_of_atoms": 0.118, "formation_energy_eV_per_atom": -0.467, "structure_is_by_analogy": true}, {"formula": "N2", "space_group": "P4_2/mnm", "share_of_atoms": 0.103, "formation_energy_eV_per_atom": -0.047, "structure_is_from": "the Materials Project"}, {"formula": "Br2", "share_of_atoms": 0.015}], "energy_above_that_mixture_meV_per_atom": 194}, "measured": ["Measured at 100 K: a = 4.959 Å, b = 8.559 Å, c = 10.259 Å, α = 90.87°, β = 94.02° and γ = 102.74° (Journal of Organic Chemistry, 2012; COD 4027312). The relaxed volume is 4.8% smaller. In the measured cell, the relaxed fractional coordinates put every atom but H within 0.13 Å of its measured place, and every H within 0.21 Å. A measured place of H is often rough, above all where it was found with X-rays, which hardly see H and put it too near the atom that it is bonded to.", "Measured: volume 12.45 Å³/atom (100 K, diffraction)."], "notes_on_the_results": {"notes": ["DFT reaches this structure both by itself and after a learned potential has taken the relaxation's first steps. No distortion of lower symmetry was looked for, except any that an order of spins or orbitals brings, so the crystal may be unstable against one.", "The strongest bonds, judged by their lengths, form separate C₁₆H₂N₄Br₂F₁₀ groups, and the shortest contact between those is H–F at 2.43 Å. Between atoms other than H it is F–F at 2.76 Å.", "No moments survive from a start with parallel spins.", "The band gap is indirect, from a point near k = (−0.47, 0.34, 0.4) to the zone-boundary point k = (0.5, 0, 0). The least direct gap lies at a point near k = (−0.48, 0.3, 0.1). Here k is in the reciprocal axes of the conventional cell."]}, "run_times": {"relaxation_and_ground_state": ["The learned potential PET-MAD, first guess at the structure, which DFT may not use (34 atoms): 36 s on 4 vCPUs (AMD EPYC).", "r²SCAN+rVV10 single point, 2 runs (34 atoms, spin-polarised): 20 s (24 k-points) and 21 s (30 k-points) on 16 vCPUs (Intel Xeon).", "r²SCAN+rVV10 relaxation, 4 runs (34 atoms): from 12 s (30 k-points, 2 steps) to 45 s (24 k-points, 13 steps) on 16 vCPUs (Intel Xeon), summing to 96 s.", "r²SCAN+rVV10 single point with band energies, 3 runs (34 atoms, 30 k-points): from 14 s (bands at 45 k-points) to 31 s (bands at 98 k-points) on 16 vCPUs (Intel Xeon), summing to 72 s.", "Together these used 58 vCPU-minutes."]}}